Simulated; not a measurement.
{"subject": "A step of wet etching: the Si–Si bond of Si(SiH₃)F₂–SiH₃, attacked in water by H₂O₂, as an oxidant, with 1 further water molecule", "context": "The cluster is a free molecule that stands for one site of silicon, with no lattice to hold it. The etchant is met in peroxide baths. Clusters and etchants are crossed systematically, so this needn't be a workable etch, and one step's rate isn't a film's etch rate.", "cluster_smiles": "F[Si:1](F)([SiH3])[SiH3:2]", "etchant_smiles": "[OH:3][OH:4]", "numbered_atoms": "1 is the centre, 2 leaves it, and 3 or an atom like it attacks, and parts from 4. Protons on N, O, S and halogens are free to move, so the names are of the starting forms.", "total_charge": 0, "method": {"search": "A learned potential (OrbMol-v2), with a correction for the solvent that we fitted to DFT, searched at random for the complexes, intermediates and saddles, with protons passing directly or by way of the other molecules. It kept only paths on which the named etchant breaks the named bond, though a water may bind the centre too, and which leave the cluster's other bonds whole. So an attack by another of the molecules, on another bond or on a capping group may be faster. Most of that search ran on a quicker network that we taught to copy the potential, which then refined the lowest. All structures are closed shells, so no path by way of radicals, or of the solid's own electrons and holes, was searched.", "structures_and_vibrations": "B3LYP-D4 in PySCF, in a C-PCM continuum of water with SMD's radii (but at least 2 Å for metals), then converged the lowest candidates, followed each saddle downhill to both its ends by relaxations in short steps, and gave the vibrations, by differences of its forces. Its basis is def2-SVP on H to F, and def2-TZVP on heavier atoms without the main groups' f functions, with diffuse functions on N, chalcogens and halogens. Every structure, vibration and energy here is from DFT or beyond. ", "energies": "Final energies are single points by PySCF, in the def2-TZVPD basis with density fitting, in SMD's continuum of water at 25 °C, with SMD18's radii for Br and I and at least 2 Å for each metal. Elements past Kr have def2's scalar-relativistic core potentials, and there is no other relativity, no spin–orbit coupling and no counterpoise correction. The second continuum is C-PCM, with 1.2 times the van der Waals radii (1.32 Å for H, and at least 2.4 Å for metals) and no surface tensions. The values in a vacuum are on the same structures. There most ions with two or more negative charges don't bind their last electrons, which only the basis holds in. CCSD(T) is a composite estimate of its basis limit in a vacuum, with ωB97M-V's solvation energy added: Hartree–Fock in quadruple zeta, MP2's correlation extrapolated from triple and quadruple zeta (both by PySCF), and Psi4's DLPNO-CCSD(T) less its local MP2 in triple zeta, with its normal cut-offs, but for a tight one on pairs and looser ones on triples. The bases are jun-cc-pV(n+d)Z for H, B to F and Al to Cl, cc-pwCVnZ for the d block, and aug-cc-pwCVnZ less its highest diffuse shell for the heavier p block, with core potentials from Cu on. The d block's outer cores and the heavier p block's d shells are correlated, and other cores are frozen. On 14 small reactions of ours, the local approximation was 0.014 eV (0.6% of their mean size) from canonical CCSD(T) on average, and at most 0.04 eV (3%), and bound every complex a little too weakly.", "charges_and_bond_orders": "Charges, Wiberg's bond orders (both in intrinsic atomic orbitals) and frontier levels are ωB97M-V's in SMD. Atoms are numbered by their lines in that point's own structure, and angles are in degrees.", "free_energies": "A free energy adds to each method's energy the zero-point and thermal terms of a rigid rotor and harmonic oscillator, with Grimme's free-rotor entropy for soft modes, at 1 mol/L. Each state is the lowest arrangement that was found for it, with no symmetry number or entropy of conformers, so values are for one bond. Changes of conformer and of hydrogen bonds, the moves of protons away from an intermediate's centre or within the reactants' and products' complexes, and a metal's uptake of water are all taken to be fast.", "barriers_and_rates": "The barrier is the largest rise in free energy along the path, from the separate reactants, their complex, or any intermediate that is reached before that rise's top. B3LYP-D4, with estimated thermal terms, judges which minima off the path are so reached. But where such a minimum seemed deep enough to raise the barrier, and its way in lay within about 30 kJ/mol of that top, ωB97M-V at 25 °C settles it for all methods. Every method's barrier is along the path that is lowest by ωB97M-V, which needn't be its own lowest. Rates are Eyring's, with no tunnelling or recrossing. The continuum is that of pure water at 25 °C at every temperature, which is a rough stand-in for a hot or concentrated bath, and its own entropy is counted in the energy. Bringing molecules together costs a gas's entropy here, so a barrier from the separate reactants probably grows too fast with temperature, by roughly 15 kJ/mol in 100 K, and these rates give no reliable activation energy."}, "known_errors": "These calculations missed their check against measurements, in every method. On 31 measured rates of molecules in water, ωB97M-V's barriers are 13 kJ/mol (17%) off on average, which is over a hundredfold in rate. It orders 49 of 53 clearly different pairs of molecules' rates rightly, but its differences are about as far off as the measured ones are large. Against 19 etch rates of Si, Ge and their compounds, each taken as one site's barrier, it's 27 kJ/mol (30%) off, and orders only 16 of 21 clear pairs rightly, so it doesn't predict selectivities. Its 22 activation energies are 30 kJ/mol (51%) too low on average. No molecule tested an oxidation, fluoride's attack on Si, or any bond of Si or Ge but Si–O, and nothing tested HfO₂, ZrO₂, a low-k film or any III–V compound but AlN. For Si–Si and Si–H bonds, ωB97M-V's barriers are 4 kJ/mol (5%) off on average against five etch rates of silicon, in baths with no oxidant. In our oxidations by peroxides, ωB97M-V is on average 14 kJ/mol (about 12% of the barrier) above CCSD(T) at 100 highest saddles whose O–O is over 1.7 Å, by up to 49, but on average level with it at 292 shorter ones. So a barrier with a long O–O is probably too high, and its choice between two mechanisms with unlike O–O lengths is unreliable. The products' complex is the lowest oxidised form that was found, which may lie further steps beyond the last saddle. In our own tests, three new searches in place of the one, with an earlier and less thorough way of following them up, moved 102 barriers by 4 kJ/mol (6%) on average, 13 of them by over 10, and by at most 26. Converging and vibrating the structures again in a triple-zeta basis on every atom moved 21 smaller cases' barriers by 1.2 kJ/mol (1.4%) on average, and by at most 4. The forces leave out the grid's response. Adding it, on a finer grid, moved 34 structures' free energies by 0.3 kJ/mol on average (0.4% of a typical barrier), and by at most 3.", "separate_reactants": {"about": "The zero of every level is the cluster alone at 1 mol/L, and the etchant together with its waters at 1 mol/L, each in the continuum.", "cluster": {"centre": "Si2", "centre's_charge": 1.17, "centre's_neighbours": [{"atoms": "Si2–Si5", "group": "SiH₃, which leaves", "length_ang": 2.356, "bond_order": 0.94, "charge": 0.35}, {"atoms": "Si2–F1", "group": "F", "length_ang": 1.63, "bond_order": 0.62, "charge": -0.58, "hydrogen_bonds_accepted": 0, "angle_from_the_leaving_atom": 108}, {"atoms": "Si2–F3", "group": "F", "length_ang": 1.63, "bond_order": 0.62, "charge": -0.58, "hydrogen_bonds_accepted": 0, "angle_from_the_leaving_atom": 108}, {"atoms": "Si2–Si4", "group": "SiH₃", "length_ang": 2.356, "bond_order": 0.94, "charge": 0.35, "angle_from_the_leaving_atom": 120}], "highest_filled_eV": -9.652, "lowest_empty_eV": 0.825}, "etchant_with_its_waters": {"molecules": "H₂O₂ + H₂O", "highest_filled_eV": -10.835}}, "mechanism": "oxidation in several steps", "lowest_path_found": [{"point": "the reactants' complex", "molecules": "Si₃H₆F₂ + H₂O₂ + H₂O", "free_energy_at_25_C_kJ_per_mol": {"ωB97M-V": 22.4, "PBE0-D3(BJ)": 25.8, "r²SCAN-D4": 22.7, "LC-ωPBE-D3(BJ)": 25.3, "CCSD(T)": 27.7, "ωB97M-V in C-PCM": 24.1}, "energy_without_thermal_terms_by_ωB97M-V_kJ_per_mol": -26.7, "centre": "Si2", "centre's_charge": 1.16, "centre's_neighbours": [{"atoms": "Si2–Si5", "group": "SiH₃, which leaves", "length_ang": 2.356, "bond_order": 0.94, "charge": 0.35}, {"atoms": "Si2–F1", "group": "F", "length_ang": 1.63, "bond_order": 0.62, "charge": -0.59, "hydrogen_bonds_accepted": 0, "angle_from_the_leaving_atom": 110}, {"atoms": "Si2–F3", "group": "F", "length_ang": 1.641, "bond_order": 0.6, "charge": -0.6, "hydrogen_bonds_accepted": 0, "angle_from_the_leaving_atom": 106}, {"atoms": "Si2–Si4", "group": "SiH₃", "length_ang": 2.354, "bond_order": 0.94, "charge": 0.35, "angle_from_the_leaving_atom": 121}]}, {"point": "saddle 1", "what": "Between the two ends of its descents, Si2–O6 forms.", "unstable_mode_per_cm": "72i", "that_mode_mostly_changes": ["Si2–O6"], "free_energy_at_25_C_kJ_per_mol": {"ωB97M-V": 75.9, "PBE0-D3(BJ)": 78.3, "r²SCAN-D4": 67.7, "LC-ωPBE-D3(BJ)": 79.4, "CCSD(T)": 86.5, "ωB97M-V in C-PCM": 78.8}, "energy_without_thermal_terms_by_ωB97M-V_kJ_per_mol": 24.6, "centre": "Si2", "centre's_charge": 1.15, "centre's_neighbours": [{"atoms": "Si2–Si5", "group": "SiH₃, which leaves", "length_ang": 2.367, "bond_order": 0.92, "charge": 0.33}, {"atoms": "Si2–F1", "group": "F", "length_ang": 1.702, "bond_order": 0.51, "charge": -0.61, "hydrogen_bonds_accepted": 0, "angle_from_the_leaving_atom": 91}, {"atoms": "Si2–F3", "group": "F", "length_ang": 1.695, "bond_order": 0.52, "charge": -0.62, "hydrogen_bonds_accepted": 0, "angle_from_the_leaving_atom": 92}, {"atoms": "Si2–Si4", "group": "SiH₃", "length_ang": 2.35, "bond_order": 0.93, "charge": 0.33, "angle_from_the_leaving_atom": 117}, {"atoms": "Si2–O6", "group": "OH(O)", "length_ang": 1.968, "bond_order": 0.39, "charge": -0.36, "hydrogen_bonds_accepted": 0, "angle_from_the_leaving_atom": 143}]}, {"point": "intermediate 1", "what": "an adduct", "molecules": "Si₃H₈O₂F₂ + H₂O", "free_energy_at_25_C_kJ_per_mol": {"ωB97M-V": 66.5, "PBE0-D3(BJ)": 66.6, "r²SCAN-D4": 56.0, "LC-ωPBE-D3(BJ)": 67.1, "CCSD(T)": 80.2, "ωB97M-V in C-PCM": 72.0}, "energy_without_thermal_terms_by_ωB97M-V_kJ_per_mol": 19.7, "centre": "Si2", "centre's_charge": 1.12, "centre's_neighbours": [{"atoms": "Si2–Si5", "group": "SiH₃, which leaves", "length_ang": 2.35, "bond_order": 0.94, "charge": 0.35}, {"atoms": "Si2–F1", "group": "F", "length_ang": 1.754, "bond_order": 0.45, "charge": -0.63, "hydrogen_bonds_accepted": 1, "angle_from_the_leaving_atom": 91}, {"atoms": "Si2–F3", "group": "F", "length_ang": 1.722, "bond_order": 0.47, "charge": -0.64, "hydrogen_bonds_accepted": 0, "angle_from_the_leaving_atom": 95}, {"atoms": "Si2–Si4", "group": "SiH₃", "length_ang": 2.351, "bond_order": 0.93, "charge": 0.34, "angle_from_the_leaving_atom": 128}, {"atoms": "Si2–O6", "group": "OH(O)", "length_ang": 1.845, "bond_order": 0.5, "charge": -0.39, "hydrogen_bonds_accepted": 0, "angle_from_the_leaving_atom": 116}]}, {"point": "saddle 2", "what": "Between the two ends of its descents, H15 moves from O6 to O8.", "unstable_mode_per_cm": "370i", "that_mode_mostly_changes": ["O6–H15"], "free_energy_at_25_C_kJ_per_mol": {"ωB97M-V": 98.7, "PBE0-D3(BJ)": 104.4, "r²SCAN-D4": 93.3, "LC-ωPBE-D3(BJ)": 103.3, "CCSD(T)": 111.4, "ωB97M-V in C-PCM": 117.1}, "energy_without_thermal_terms_by_ωB97M-V_kJ_per_mol": 41.9, "centre": "Si2", "centre's_charge": 1.14, "centre's_neighbours": [{"atoms": "Si2–Si5", "group": "SiH₃, which leaves", "length_ang": 2.354, "bond_order": 0.92, "charge": 0.31}, {"atoms": "Si2–F1", "group": "F", "length_ang": 1.759, "bond_order": 0.44, "charge": -0.64, "hydrogen_bonds_accepted": 1, "angle_from_the_leaving_atom": 95}, {"atoms": "Si2–F3", "group": "F", "length_ang": 1.78, "bond_order": 0.41, "charge": -0.64, "hydrogen_bonds_accepted": 1, "angle_from_the_leaving_atom": 90}, {"atoms": "Si2–Si4", "group": "SiH₃", "length_ang": 2.353, "bond_order": 0.92, "charge": 0.32, "angle_from_the_leaving_atom": 123}, {"atoms": "Si2–O6", "group": "O(O)", "length_ang": 1.744, "bond_order": 0.63, "charge": -0.54, "hydrogen_bonds_accepted": 1, "angle_from_the_leaving_atom": 118}], "other_changing_bonds": [{"atoms": "O6–H15", "length_ang": 1.911, "bond_order": 0.05}]}, {"point": "intermediate 2", "what": "an adduct", "molecules": "Si₃H₇O₂F₂⁻ + H₃O⁺", "free_energy_at_25_C_kJ_per_mol": {"ωB97M-V": 69.5, "PBE0-D3(BJ)": 70.4, "r²SCAN-D4": 55.3, "LC-ωPBE-D3(BJ)": 75.3, "CCSD(T)": 83.1, "ωB97M-V in C-PCM": 87.0}, "energy_without_thermal_terms_by_ωB97M-V_kJ_per_mol": 15.9, "centre": "Si2", "centre's_charge": 1.2, "centre's_neighbours": [{"atoms": "Si2–Si5", "group": "SiH₃, which leaves", "length_ang": 2.358, "bond_order": 0.91, "charge": 0.29}, {"atoms": "Si2–F1", "group": "F", "length_ang": 1.741, "bond_order": 0.45, "charge": -0.66, "hydrogen_bonds_accepted": 0, "angle_from_the_leaving_atom": 91}, {"atoms": "Si2–F3", "group": "F", "length_ang": 1.663, "bond_order": 0.57, "charge": -0.61, "hydrogen_bonds_accepted": 0, "angle_from_the_leaving_atom": 114}, {"atoms": "Si2–Si4", "group": "SiH₃", "length_ang": 2.373, "bond_order": 0.87, "charge": 0.31, "angle_from_the_leaving_atom": 125}, {"atoms": "Si2–O6", "group": "O(O)", "length_ang": 1.818, "bond_order": 0.5, "charge": -0.55, "hydrogen_bonds_accepted": 0, "angle_from_the_leaving_atom": 97}]}, {"point": "saddle 3", "what": "Between the two ends of its descents, Si5–O7 forms, Si2–Si5 breaks, O6–O7 breaks and H18 moves from O8 to O6.", "unstable_mode_per_cm": "242i", "that_mode_mostly_changes": ["O8–H18", "O6–O7", "Si5–O7", "O6–H18"], "free_energy_at_25_C_kJ_per_mol": {"ωB97M-V": 75.3, "PBE0-D3(BJ)": 71.8, "r²SCAN-D4": 48.5, "LC-ωPBE-D3(BJ)": 87.2, "CCSD(T)": 86.5, "ωB97M-V in C-PCM": 86.7}, "energy_without_thermal_terms_by_ωB97M-V_kJ_per_mol": 22.8, "centre": "Si2", "centre's_charge": 1.23, "centre's_neighbours": [{"atoms": "Si2–Si5", "group": "SiH₃, which leaves", "length_ang": 2.399, "bond_order": 0.81, "charge": 0.33}, {"atoms": "Si2–F1", "group": "F", "length_ang": 1.658, "bond_order": 0.58, "charge": -0.61, "hydrogen_bonds_accepted": 0, "angle_from_the_leaving_atom": 123}, {"atoms": "Si2–F3", "group": "F", "length_ang": 1.722, "bond_order": 0.47, "charge": -0.65, "hydrogen_bonds_accepted": 0, "angle_from_the_leaving_atom": 88}, {"atoms": "Si2–Si4", "group": "SiH₃", "length_ang": 2.352, "bond_order": 0.91, "charge": 0.3, "angle_from_the_leaving_atom": 124}, {"atoms": "Si2–O7", "group": "O(O)", "length_ang": 1.796, "bond_order": 0.53, "charge": -0.53, "hydrogen_bonds_accepted": 0, "angle_from_the_leaving_atom": 78}], "other_changing_bonds": [{"atoms": "Si5–O7", "length_ang": 2.687, "bond_order": 0.1}, {"atoms": "O6–O7", "length_ang": 1.545, "bond_order": 0.85}, {"atoms": "O6–H18", "length_ang": 1.107, "bond_order": 0.52}, {"atoms": "O8–H18", "length_ang": 1.338, "bond_order": 0.31}], "other_imaginary_modes_counted_as_real_per_cm": ["175i"]}, {"point": "the products' complex", "molecules": "Si₃H₆OF₂ + 2 H₂O", "free_energy_at_25_C_kJ_per_mol": {"ωB97M-V": -532.0, "PBE0-D3(BJ)": -501.3, "r²SCAN-D4": -520.2, "LC-ωPBE-D3(BJ)": -517.0, "CCSD(T)": -537.6, "ωB97M-V in C-PCM": -535.7}, "energy_without_thermal_terms_by_ωB97M-V_kJ_per_mol": -585.7, "centre": "Si2", "centre's_charge": 1.63, "centre's_neighbours": [{"atoms": "Si2–Si5", "group": "SiH₃(O), which leaves", "length_ang": 3.145, "bond_order": 0, "charge": 1.04}, {"atoms": "Si2–F1", "group": "F", "length_ang": 1.625, "bond_order": 0.61, "charge": -0.59, "hydrogen_bonds_accepted": 0}, {"atoms": "Si2–F3", "group": "F", "length_ang": 1.615, "bond_order": 0.62, "charge": -0.58, "hydrogen_bonds_accepted": 0}, {"atoms": "Si2–Si4", "group": "SiH₃", "length_ang": 2.33, "bond_order": 0.92, "charge": 0.34}, {"atoms": "Si2–O6", "group": "O(Si)", "length_ang": 1.613, "bond_order": 0.77, "charge": -1.01, "hydrogen_bonds_accepted": 0}], "imaginary_modes_counted_as_real_per_cm": ["20i"]}], "barrier": {"at_25_C_kJ_per_mol": {"ωB97M-V": 98.7, "PBE0-D3(BJ)": 104.4, "r²SCAN-D4": 93.3, "LC-ωPBE-D3(BJ)": 103.3, "CCSD(T)": 111.4, "ωB97M-V in C-PCM": 117.1}, "range_over_the_methods_kJ_per_mol": 23.8, "that_range_as_percent_of_ωB97M-V's_barrier": 24, "by_ωB97M-V_it_runs": "from the separate reactants to saddle 2", "its_parts_by_ωB97M-V_kJ_per_mol": {"energy_in_a_vacuum": 121.9, "the_continuum": -80.0, "zero_point_energy": 7.0, "thermal_enthalpy": -1.3, "minus_T_times_entropy": 51.2}, "the_same_rise_by_the_structures'_B3LYP-D4_kJ_per_mol": 106.4}, "rates": [{"celsius": 25, "barrier_by_ωB97M-V_kJ_per_mol": 98.7, "log10_of_the_rate_per_second_with_1_mol_per_L_of_etchant": {"ωB97M-V": -4.5, "PBE0-D3(BJ)": -5.5, "r²SCAN-D4": -3.6, "LC-ωPBE-D3(BJ)": -5.3, "CCSD(T)": -6.7, "ωB97M-V in C-PCM": -7.7}, "log10_of_the_dilute_rate_constant_from_the_separate_reactants_by_ωB97M-V_L_per_mol_s": -4.5}, {"celsius": 80, "barrier_by_ωB97M-V_kJ_per_mol": 108.5, "log10_of_the_rate_per_second_with_1_mol_per_L_of_etchant": {"ωB97M-V": -3.2, "PBE0-D3(BJ)": -4.0, "r²SCAN-D4": -2.4, "LC-ωPBE-D3(BJ)": -3.9, "CCSD(T)": -5.1, "ωB97M-V in C-PCM": -5.9}}], "another_path": {"mechanism": "oxidation in one step", "points": ["the reactants' complex", {"point": "saddle 4", "what": "Between the two ends of its descents, Si2–O7 forms, Si5–O7 forms, Si2–Si5 breaks, O6–O7 breaks, H15 moves from O7 to O8 and H17 moves from O8 to O6.", "unstable_mode_per_cm": "444i", "that_mode_mostly_changes": ["O6–O7", "Si5–O7"], "free_energy_at_25_C_kJ_per_mol": {"ωB97M-V": 111.9, "PBE0-D3(BJ)": 96.1, "r²SCAN-D4": 56.0, "LC-ωPBE-D3(BJ)": 133.1, "CCSD(T)": 105.3, "ωB97M-V in C-PCM": 126.7}, "energy_without_thermal_terms_by_ωB97M-V_kJ_per_mol": 60.0, "centre": "Si2", "centre's_charge": 1.31, "centre's_neighbours": [{"atoms": "Si2–Si5", "group": "SiH₃, which leaves", "length_ang": 2.481, "bond_order": 0.66, "charge": 0.28}, {"atoms": "Si2–F1", "group": "F", "length_ang": 1.654, "bond_order": 0.57, "charge": -0.6, "hydrogen_bonds_accepted": 0, "angle_from_the_leaving_atom": 92}, {"atoms": "Si2–F3", "group": "F", "length_ang": 1.694, "bond_order": 0.5, "charge": -0.62, "hydrogen_bonds_accepted": 0, "angle_from_the_leaving_atom": 167}, {"atoms": "Si2–Si4", "group": "SiH₃", "length_ang": 2.359, "bond_order": 0.89, "charge": 0.3, "angle_from_the_leaving_atom": 95}, {"atoms": "Si2–O7", "group": "O(O)", "length_ang": 1.715, "bond_order": 0.65, "charge": -0.55, "hydrogen_bonds_accepted": 1, "angle_from_the_leaving_atom": 75}], "other_changing_bonds": [{"atoms": "Si5–O7", "length_ang": 2.614, "bond_order": 0.14}, {"atoms": "O6–O7", "length_ang": 1.657, "bond_order": 0.77}, {"atoms": "O7–H15", "length_ang": 1.431, "bond_order": 0.23}, {"atoms": "O8–H15", "length_ang": 1.064, "bond_order": 0.59}]}, "the products' complex"], "barrier_at_25_C_kJ_per_mol": {"ωB97M-V": 111.9, "PBE0-D3(BJ)": 96.1, "r²SCAN-D4": 56.0, "LC-ωPBE-D3(BJ)": 133.1, "CCSD(T)": 105.3, "ωB97M-V in C-PCM": 126.7}}, "net_reaction": {"about": "That bond's reaction with the neutral reagent, between separate molecules in the continuum with no explicit water, each at 1 mol/L but for water, which is pure. The path's own products may differ from these, as by taking up water. Against eight measured equilibria, ωB97M-V's net reactions are 28 kJ/mol (109%) too favourable for the four in which HF replaces a borate's OH, and 6 (47%) off on average for the rest.", "smiles": "F[Si](F)([SiH3])[SiH3] + OO >> F[Si](F)([SiH3])O[SiH3] + O", "free_energy_at_25_C_kJ_per_mol": {"ωB97M-V": -549.8, "PBE0-D3(BJ)": -523.6, "r²SCAN-D4": -539.0, "LC-ωPBE-D3(BJ)": -538.9, "CCSD(T)": -560.7, "ωB97M-V in C-PCM": -552.3}, "energy_without_thermal_terms_by_ωB97M-V_kJ_per_mol": -565.6}, "other_saddles_or_held_points": {"about": "These are the structures' own B3LYP-D4 energies, with no thermal terms, above the reactants' complex. None is on the paths above.", "list": [{"between": ["the reactants' complex", "intermediate 2"], "is_a_saddle": false, "energy_kJ_per_mol": 107.5, "changing_bonds_ang": ["Si–O 3.77"]}]}, "starts_in_the_search": 10475, "doubts": ["Some of these results are doubtful; see the notes after them."], "series": ["Si–SiH₃, with F or SiH₃ on the centre, in which what changes is the number of SiH₃ groups on the centre", "Si(SiH₃)–SiH₃, with H or F on the centre, in which what changes is the number of F groups on the centre", "Si(SiH₃)–SiH₃, with OH or F on the centre, in which what changes is the number of F groups on the centre", "MF₂ with two M′H₃ groups, one of which leaves, in which what changes is the elements M and M′", "Si(SiH₃)F₂–SiH₃ with each etchant"], "structures_ang": {"the separate cluster": ["F 0.910 0.989 1.767", "Si 0.670 0.075 0.439", "F 2.112 -0.649 0.212", "Si 0.292 1.518 -1.384", "Si -0.909 -1.588 0.980", "H 1.452 2.432 -1.536", "H -0.944 2.298 -1.127", "H 0.124 0.700 -2.611", "H -2.196 -0.929 1.316", "H -0.420 -2.374 2.141", "H -1.090 -2.474 -0.197"], "the reactants' complex": ["F -1.051 0.585 2.399", "Si -1.546 0.461 0.851", "F -3.098 0.977 0.980", "Si -0.417 2.043 -0.476", "Si -1.653 -1.803 0.210", "O 2.024 0.031 1.640", "O 1.038 -0.455 0.717", "O 2.400 -0.715 -1.545", "H -0.011 1.399 -1.750", "H -1.296 3.203 -0.777", "H 0.792 2.524 0.242", "H -3.041 -2.143 -0.201", "H -1.257 -2.669 1.348", "H -0.744 -2.034 -0.939", "H 1.959 1.000 1.548", "H 2.395 -1.626 -1.881", "H 1.950 -0.197 -2.232", "H 1.556 -0.581 -0.133"], "saddle 1": ["F 1.552 0.406 -1.294", "Si 0.720 0.005 0.136", "F 0.043 -1.213 1.102", "Si -0.683 1.849 0.525", "Si 2.754 -0.061 1.345", "O -0.376 -0.992 -1.159", "O -0.679 -0.332 -2.401", "O -2.629 -1.770 -0.397", "H -0.633 2.210 1.967", "H -0.253 3.032 -0.267", "H -2.093 1.527 0.175", "H 3.589 1.142 1.070", "H 3.553 -1.257 0.956", "H 2.523 -0.135 2.814", "H -1.324 -1.321 -0.828", "H 0.220 -0.082 -2.697", "H -3.211 -1.943 -1.156", "H -3.072 -1.066 0.107"], "intermediate 1": ["F 1.258 1.161 -0.976", "Si 0.458 0.241 0.285", "F -0.415 -0.915 1.216", "Si -1.135 1.915 0.717", "Si 2.512 -0.101 1.375", "O 0.047 -0.958 -1.056", "O 0.387 -0.705 -2.431", "O -2.164 -1.932 -1.236", "H -1.403 2.010 2.177", "H -0.727 3.258 0.227", "H -2.417 1.549 0.050", "H 3.384 -0.958 0.523", "H 2.364 -0.762 2.699", "H 3.214 1.196 1.574", "H -0.997 -1.415 -1.099", "H 0.836 0.169 -2.354", "H -2.840 -1.231 -1.206", "H -2.361 -2.521 -0.486"], "saddle 2": ["F 1.401 1.341 -1.059", "Si 0.265 0.530 0.011", "F -0.999 -0.394 0.858", "Si -0.576 2.606 0.733", "Si 1.922 -0.663 1.183", "O -0.480 -0.252 -1.358", "O 0.157 -0.207 -2.653", "O -2.031 -2.416 -0.583", "H -1.619 2.500 1.790", "H 0.525 3.454 1.273", "H -1.171 3.347 -0.416", "H 3.315 -0.227 0.888", "H 1.826 -2.116 0.859", "H 1.713 -0.534 2.653", "H -1.492 -1.580 -0.430", "H 0.834 0.494 -2.531", "H -1.695 -2.859 -1.390", "H -1.896 -3.024 0.174"], "intermediate 2": ["F -0.692 0.024 2.916", "Si -0.552 -0.326 1.216", "F -0.719 -1.949 1.542", "Si -2.452 1.047 0.852", "Si 1.686 0.415 1.201", "O -0.679 -0.637 -0.572", "O 0.389 -1.529 -1.067", "O 1.445 -0.310 -2.889", "H -3.581 0.550 1.692", "H -2.144 2.429 1.319", "H -2.956 1.159 -0.544", "H 2.574 -0.529 1.940", "H 1.790 1.729 1.898", "H 2.271 0.600 -0.156", "H 0.941 -0.886 -2.074", "H -0.097 -2.320 -1.370", "H 2.004 0.380 -2.480", "H 0.773 0.153 -3.425"], "saddle 3": ["F -0.419 2.214 1.303", "Si -0.634 0.583 1.091", "F -1.269 0.433 2.685", "Si 1.290 -0.669 1.598", "Si -2.684 -0.372 0.290", "O 0.900 1.358 -1.139", "O -0.433 0.720 -0.689", "O 1.960 -0.369 -2.505", "H 0.881 -2.011 2.100", "H 2.201 -0.891 0.442", "H 2.080 -0.019 2.683", "H -2.870 -0.578 -1.169", "H -3.798 0.495 0.768", "H -2.835 -1.699 0.951", "H 0.606 2.102 -1.703", "H 1.309 -0.866 -3.030", "H 2.352 -1.017 -1.893", "H 1.362 0.586 -1.784"], "the products' complex": ["F 2.228 1.799 1.375", "Si 1.145 0.795 0.697", "F 1.859 0.483 -0.718", "Si -0.875 1.940 0.505", "Si 0.655 -2.057 1.930", "O 1.191 -0.518 1.634", "O -0.625 -0.875 -0.679", "O -0.634 0.113 -3.258", "H -0.753 3.261 1.175", "H -1.945 1.160 1.171", "H -1.198 2.154 -0.925", "H 1.232 -2.455 3.235", "H 1.133 -2.975 0.873", "H -0.822 -2.078 2.012", "H -1.542 -1.088 -0.455", "H -0.537 1.077 -3.194", "H 0.141 -0.175 -3.765", "H -0.653 -0.560 -1.613"], "saddle 4": ["F 0.123 -1.523 -1.593", "Si 0.309 -0.866 -0.087", "F -0.474 -2.185 0.633", "Si 2.373 -1.244 0.990", "Si 0.963 1.330 -1.039", "O -1.843 -0.198 1.765", "O -0.817 0.260 0.548", "O -2.787 1.267 -0.599", "H 2.714 -2.691 1.063", "H 3.479 -0.532 0.297", "H 2.284 -0.712 2.377", "H -0.094 2.147 -1.701", "H 2.000 1.038 -2.073", "H 1.607 2.176 0.005", "H -1.915 0.840 -0.164", "H -1.768 -1.165 1.655", "H -3.521 0.625 -0.528", "H -2.633 1.432 -1.550"]}, "notes_on_the_results": {"doubts": ["For saddle 3: a further imaginary mode of 175i cm⁻¹ remained, though it was pushed along that mode and relaxed again."]}, "run_times": ["search by a learned potential (OrbMol-v2) plus a model of solvation, 3 runs (11 to 18 atoms): 17 to 1,461 s each on 16 vCPUs (AMD EPYC, Intel Xeon).", "convergence of saddles, with the descents to their ends, by B3LYP-D4 in C-PCM water, in PySCF, 13 runs (18 atoms): 45 to 1,776 s each on 8 vCPUs (AMD EPYC, Intel Xeon).", "relaxation of the lowest candidates by B3LYP-D4 in C-PCM water, in PySCF, 6 runs (18 atoms): 30 to 375 s each on 8 vCPUs (AMD EPYC, Intel Xeon).", "vibrations by B3LYP-D4 in C-PCM water, in PySCF, 8 runs (18 atoms): 189 to 345 s each on 16 vCPUs (AMD EPYC, Intel Xeon).", "def2-TZVPD single points in PySCF, in four functionals in SMD water, and in ωB97M-V also in C-PCM and a vacuum, 13 runs (3 to 18 atoms): 18 to 436 s each on 4 vCPUs (AMD EPYC, Intel Xeon).", "relaxation of the lowest candidates by B3LYP-D4 in C-PCM water, in PySCF, 5 runs (3 to 12 atoms): 17 to 227 s each on 4 vCPUs (AMD EPYC).", "vibrations by B3LYP-D4 in C-PCM water, in PySCF, 5 runs (3 to 12 atoms): 7 to 282 s each on 4 vCPUs (AMD EPYC).", "search by a learned potential (OrbMol-v2) plus a model of solvation, 3 runs (3 to 7 atoms): 10 to 306 s each on 4 vCPUs (AMD EPYC)."]}